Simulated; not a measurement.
{"formula": "MgGeF6", "space_group": "P312", "property": "refractive index and optical absorption", "method": {"name": "r²SCAN by independent particles, moved to HSE06's gap, without excitons, local fields, phonons or spin–orbit coupling", "program": "dft", "known_error": "In our tests on 54 crystals with direct gaps over 1.2 eV, it missed the refractive index measured below the gap by 3% on average, while Abbe numbers were about a quarter too high, and absorption near the edge was often only half the measured."}, "notes": ["The onsets rest on HSE06's gap, which is too narrow in such halides, and leave out excitons, which lower a real edge and so take back part of that error. In our tests on five, that gap lay from 1.5 eV under the measured edge of absorption to 0.3 above it.", "The remaining notes are on the crystal's structure and ground state.", "The gap of a halide in r²SCAN is typically 25 to 35% too narrow, by our tests."], "caution": "The crystal's structure or ground state is in some doubt; see the notes after the results.", "values": {"refractive_index_at_long_wavelengths": 1.43, "electronic_permittivity": 2.04, "refractive_index_at_589_nm": 1.43, "birefringence_at_long_wavelengths": 0.002, "birefringence_at_589_nm": 0.002, "abbe_number": 120, "onset_of_direct_absorption_at_1_per_μm_eV": 8.7, "onset_above_band_gap_eV": 0.15, "onset_of_direct_absorption_at_10_per_μm_eV": 9.11, "direct_absorption_at_589_nm_per_μm": 0, "efficiency_of_an_ideal_solar_cell_0.5_μm_thick_by_direct_absorption_percent": 0.0}, "structure": {"cell": {"a": 4.762, "c": 4.491}, "sites": [["Mg", "1a", 0, 0, 0], ["Ge", "1d", "1/3", "2/3", 0.5], ["F", "6l", 0.0328, 0.3533, 0.2654]], "relaxed_in": "r²SCAN", "starting_structure": "a calculated one from the Alexandria database"}, "ground_state": {"method": "r²SCAN", "program": "dft", "energy_above_hull_meV_per_atom": 23, "magnetic_order": "none"}, "notes_on_the_results": {"notes": ["Every transition is moved up by 1.52 eV, which makes the least direct gap 8.68 eV, as in HSE06. The band gap in HSE06 is 8.55 eV, and without phonons nothing is absorbed between the two.", "The transition across r²SCAN's least direct gap, at Γ, is allowed: its Kane energy 2|p|²/m is 2.59 eV, as a mean over polarisations (0.96 across c and 5.9 along c). That is summed over the 3 transitions within about 0.03 eV of the lowest. Another strong transition lies only 0.07 eV higher, and isn't counted.", "The polarisations' onsets lie close together: their spread, from where one reaches 1 per μm to where all do, is 0.01 eV.", "Up to 16 eV, the mean ε₂, smoothed by 0.1 eV, has peaks of 0.95 at 10.5 eV, 3.0 at 13.8 eV and 1.9 at 15.5 eV.", "The remaining notes are on the crystal's structure and ground state.", "The crystal lies 23 meV per atom above another structure of this formula, one built by analogy with a form of MgSnF₆, in space group R-3."]}, "run_times": {"this_property": ["HSE06 single point with band energies (8 atoms, 80 k-points, bands at 5 k-points): 16 s on 16 vCPUs (AMD EPYC).", "r²SCAN single point with independent-particle optics (8 atoms, 252 k-points, 57 bands, k·p interpolation between the k-points): 47 s on 4 vCPUs (Intel Xeon).", "r²SCAN single point with independent-particle optics (8 atoms, 252 k-points, 1 k-point for the optics, 17 empty bands): 14 s on 4 vCPUs (Intel Xeon).", "Together these used 8.3 vCPU-minutes."]}}